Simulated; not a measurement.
{"formula": "BaCaMgSn2", "space_group": "I-4m2", "property": "orbital make-up of the electronic states", "method": {"name": "r²SCAN, with Löwdin's projections of the states", "program": "our DFT code", "known_error": "In our tests on 61 crystals, our DFT code and VASP agreed within 0.05 eV on a centre and 1 point on a share nine times in ten, but another choice of orbitals often changes a share by 10 to 60% of itself, and typically moves a centre by 0.1 eV, or by 0.3 for an early metal's d and 0.7 for a metal's p."}, "notes": ["Our DFT code projects the states on free atoms' orbitals, made orthogonal by Löwdin's method, and our own script averages over energy, so counts and shares are approximate.", "A shell's centre is the mean energy of the middle 80% of its filled states, over all its element's atoms, and its marks are the means around their 10% and 90% points. Its count includes its share of the bonds, so a formally empty shell has one too.", "Energies are from the Fermi level, and states are counted down to −17 eV. A shell may have gaps between its marks, so its centre is a mean and needn't be a level. Weight in a distant band can pull a mark far out, and the centre too.", "Densities of states are of both spins, and are converged to about 5%, except beside narrow peaks and in dips. Those at the Fermi level are averaged over about 0.1 eV, so beside a steep edge they take in its tail.", "The rest of the states lies in shells that aren't named, such as most elements' outer s, or in no orbital, as between the atoms. Most metals' empty p shells aren't projected on, so their neighbours' counts and shares take in part of that weight.", "The empty d shells of Ba and Ca are projected on for the shares, and not for the counts.", "The d shells of Ba and Ca are wide enough to take in part of the neighbours' states, so their weight at the Fermi level can be too high.", "These states are calculated without spin–orbit coupling, which would split Ba 5p and Sn 5p."], "values": {"filled_shells": {"Ba 5p": {"electrons_per_atom": 6.0, "centre_eV": -14.21, "lower_mark_eV": -14.3, "upper_mark_eV": -14.1}, "Sn 5s": {"electrons_per_atom": 1.6, "centre_eV": -7.21, "lower_mark_eV": -8.2, "upper_mark_eV": -4.6}, "Sn 5p": {"electrons_per_atom": 4.0, "centre_eV": -1.74, "lower_mark_eV": -4.0, "upper_mark_eV": -0.5}}, "states_at_the_fermi_level_per_eV_per_atom": 0.21, "mean_states_per_eV_per_atom_in_ranges_from_the_fermi_level": {"−1.5 to 0 eV": 0.6, "−0.3 to 0 eV": 0.32, "0 to 0.3 eV": 0.3, "0 to 1.5 eV": 0.39}, "shares_at_the_fermi_level_percent": {"Sn 5p": 46, "Ca 3d": 24, "Ba 5d": 15, "Sn 5s": 3, "the rest": 12}, "states_at_the_fermi_level_per_eV_per_atom_of_its_element": {"Ba 5d": 0.16, "Ca 3d": 0.26, "Sn 5s": 0.015, "Sn 5p": 0.24}}, "structure": {"cell": {"a": 5.057, "c": 12.905}, "sites": [["Ba", "2a", 0, 0, 0], ["Ca", "2c", 0, 0.5, 0.25], ["Mg", "2d", 0, 0.5, 0.75], ["Sn", "4e", 0, 0, 0.3875]], "relaxed_in": "r²SCAN", "starting_structure": "a calculated one from the Alexandria database"}, "ground_state": {"method": "r²SCAN", "program": "our DFT code", "energy_above_hull_meV_per_atom": 89, "magnetic_order": "none"}, "notes_on_the_results": {"notes": ["Within 1.5 eV of the Fermi level the density of states, per eV and atom and averaged over about 0.1 eV, is highest (0.90) at −1.40 eV. It stays above half of that from −2.48 to −0.33 eV, which reaches beyond those 1.5 eV. Within 1.5 eV of the Fermi level it is lowest (0.18) at +0.05 eV."]}, "run_times": {"this_property": ["Our DFT code, r²SCAN single point with density of states, 2 runs (5 atoms, 8×8×8 k-mesh, 14×14×14 k-mesh for the density of states): 53 to 63 s each on 4 vCPUs (AMD EPYC).", "Of these, the runs added for the analysis of the shells (methods run: r²SCAN) used 3.5 vCPU-minutes.", "Of these, the runs added for the analysis of the Fermi level (methods run: r²SCAN) used 4.2 vCPU-minutes.", "A calculation may also rest on runs that weren't added for it."]}}